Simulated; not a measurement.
{"formula": "Nb6RuIr", "space_group": "Pm-3", "property": "Mössbauer parameters", "of": {"nucleus": "193Ir"}, "method": {"name": "r²SCAN", "program": "dft", "known_error": "In our tests its isomer shifts missed 7 measured ones by 0.12 mm/s on average, of a range of 2.5, but none was in an alloy."}, "notes": ["The parameters are for atoms at rest. They are calculated with harder PAW data than usual. Velocities are for the γ ray of 73 keV.", "The isomer shift is against Ir metal, from the density at the nucleus by a straight line that is fitted to the measured shifts of 7 sites. So few sites make the known error itself unsure, and five of them are complex ions, which we calculated in salts of our own choice.", "The values leave out spin–orbit coupling."], "values": {"sites": {"Ir": {"isomer_shift_mm_per_s": 1.71, "quadrupole_splitting_mm_per_s": 0}}}, "structure": {"cell": {"a": 5.146}, "sites": [["Nb", "6f", 0.2493, 0, 0.5], ["Ru", "1a", 0, 0, 0], ["Ir", "1b", 0.5, 0.5, 0.5]], "relaxed_in": "r²SCAN", "starting_structure": "a calculated one from the Open Quantum Materials Database"}, "ground_state": {"method": "r²SCAN", "program": "dft", "energy_above_hull_meV_per_atom": 0, "magnetic_order": "none"}, "notes_on_the_results": {"notes": ["By Löwdin's projections, Ir's d orbitals hold 7.79 electrons. These counts move charge from anions to cations, so they compare only between sites with like neighbours, and to about 0.03 electron."]}, "run_times": {"this_property": ["r²SCAN single point with electric field gradients (8 atoms, 2,662 k-points, 800 eV cutoff): 23 s on 16 vCPUs (AMD EPYC).", "r²SCAN single point with electric field gradients (8 atoms, 1,372 k-points, 800 eV cutoff): 42 s on 4 vCPUs (AMD EPYC).", "r²SCAN single point (8 atoms, 686 k-points): 13 s on 4 vCPUs (AMD EPYC).", "Together these used 9.8 vCPU-minutes."]}}